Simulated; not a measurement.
{"material": "amorphous SiO₂/largely crystalline HfO₂ with an oxide layer of 75% P and 25% In", "family": "dipole layers between amorphous silica and largely crystalline hafnia", "design": {"dopant": "P", "codopant": "In", "share": 25}, "added_cations_1e14_per_cm2": {"In": 1.81, "P": 5.44}, "method": "Learned potentials made this structure. NEP89 quenched the two films, and PET-MAD relaxed them, and then, with every mass set to 25 u, melted the middle of the stack at 5000 K, held it at 3200 K for 4.5 ps, cooled it to 1400 K in 9 ps and then to 100 K, and relaxed it. r²SCAN at 500 eV (PAW, Γ point, dipole correction) then relaxed it for up to 12 steps, towards 0.12 eV/Å. Atoms tagged 0 stayed where the potentials put them, and those tagged 2 moved as one body. The undoped stacks' and crystalline oxides' values were calculated beforehand in the DFT code, with the same PAW files. A threshold shift is the vacuum step of a blank, which is the same stack with a layer of HfO₂, less this stack's. In trials with P alone, no chain of bonds joined the silica to the hafnia in 3 of 16 cells. The shift of such a cell is that of two separate faces with the oxide between them, and not of a bonded gate stack.", "check_against_measurements": "This method missed its check: for six elements, differences between mean shifts were 0.32 V off, where 0.25 was allowed and predicting no change gives 0.44. That supports a large change's direction, and not its size. The other quantities are unchecked. No measured shift was compared for In. No measured shift was compared for P.", "limits": "There is no silicon channel, gate metal or fixed charge, and the layer was put at the interface by hand. The potentials have no explicit long-range electrostatics. PET-MAD's energies favour large dipoles more than r²SCAN's do, so it probably exaggerates differences between layers. The slab's free faces can set its gap. The melt's height is fixed by an assumed volume for each oxide, which the added thickness mostly repeats.", "note": "This is one small glass. Its step scatters from glass to glass by 0.6 to 1.2 V, depending on the layer, so only the mean of many is a prediction. A state's shares are as the DFT code divides it among the atoms, and another division would give other shares.", "zero_of_the_shifts": "The blank only adds HfO₂ to HfO₂, which should shift nothing, yet its vacuum step lies 0.26 ± 0.05 V from that of the stack with no layer, for an unknown cause. So the zero of these shifts is unsure by about that much, and those from the blank were mostly more negative than the measured ones.", "threshold_shift_of_all_cells_V": {"mean": -0.354, "standard_error": 0.098, "cells": 124, "mean_from_the_stack_with_no_layer": -0.081}, "r2SCAN": {"vacuum_step_hafnia_less_silica_eV": -0.28, "slab_gap_eV": 3.258, "highest_filled_state_shares": {"Si": 0.0, "O": 0.95, "Hf": 0.05, "P": 0.0, "In": 0.0}, "lowest_empty_state_shares": {"Si": 0.01, "O": 0.5, "Hf": 0.02, "P": 0.07, "In": 0.4}, "threshold_shift_V": -0.682, "largest_force_left_eV_per_angstrom": 0.081, "dopants": {"In": {"effective_coordination_number": 4.71, "oxygen_bond_angstrom": 2.138, "share_of_its_oxygens_on_Si": 0.0, "share_of_its_oxygens_on_Hf": 0.1}, "P": {"effective_coordination_number": 3.95, "oxygen_bond_angstrom": 1.545, "share_of_its_oxygens_on_Si": 0.08, "share_of_its_oxygens_on_Hf": 0.54}}, "Si_O_Si_bridges": 47, "oxygens_on_one_Si": 2, "O_O_bonds": 0}, "structure_from_the_learned_potentials": {"cell_angstrom": [10.5, 10.5, 30.0], "elements": "Si O Si O O Si Si O Si O O O O Si O Si O O O O Si O Si O O Si Si Si O O O O Si O O Si O O O Si O O O Si O Si O O O O O O O Si Si O O O O O O O Si Si Si O Si O O Si O O Hf Hf Hf Hf Hf O O O Hf Hf O Hf Hf O O O O O O Hf O O O O O O Hf Hf O Hf O O O O O O Hf O O O Hf O Hf O Hf Hf O O O O O Hf O Hf O O O O O Hf Hf O Hf Hf O O O O O O O O O O P P O O P O In P O O O P O O P O O O O O In O O O", "tags": "11110010100100000000010111100001010100101010001010110011000111111111001122212222211122112112121211111212111212122212112122121212122112212111212211111111111111111111111111", "positions_angstrom": [[6.95, 4.746, 9.075], [4.573, 3.054, 11.941], [1.156, 1.885, 11.006], [10.24, 1.912, 11.701], [0.617, 8.298, 5.747], [5.634, 7.336, 8.428], [5.186, 4.488, 11.484], [6.863, 6.361, 8.877], [10.025, 9.081, 12.068], [8.092, 10.269, 7.824], [0.619, 5.64, 5.883], [4.918, 8.022, 9.741], [3.835, 1.949, 5.257], [0.667, 4.243, 6.713], [4.625, 6.351, 7.602], [8.202, 0.136, 6.229], [4.425, 3.103, 7.498], [7.179, 9.641, 5.417], [0.771, 4.534, 8.311], [8.822, 2.155, 8.458], [4.677, 1.736, 8.337], [5.528, 4.407, 9.866], [8.435, 2.931, 7.091], [2.722, 9.513, 9.664], [6.586, 4.745, 12.26], [2.661, 6.236, 11.501], [3.414, 2.306, 11.161], [1.352, 7.004, 6.343], [7.817, 1.752, 6.106], [5.42, 7.312, 5.256], [9.778, 3.491, 6.391], [0.263, 9.358, 10.629], [3.579, 0.453, 5.9], [7.937, 2.516, 12.263], [2.006, 3.444, 6.28], [3.807, 8.802, 10.655], [9.753, 10.49, 5.749], [1.272, 7.04, 7.977], [2.947, 7.815, 11.59], [5.799, 8.831, 5.822], [4.533, 9.807, 11.752], [2.869, 7.014, 5.794], [2.398, 1.216, 11.935], [7.788, 0.97, 8.872], [6.238, 1.427, 8.661], [0.658, 9.84, 6.245], [8.058, 4.244, 10.156], [2.009, 0.063, 5.69], [10.341, 6.148, 10.105], [0.725, 9.852, 7.854], [8.063, 0.663, 10.395], [8.956, 10.268, 12.444], [3.978, 0.544, 7.478], [3.627, 3.347, 6.103], [10.216, 6.134, 11.726], [1.054, 1.1, 9.61], [5.976, 8.555, 7.415], [4.214, 4.76, 5.504], [7.401, 4.099, 7.614], [1.249, 5.982, 12.298], [9.478, 7.554, 12.07], [3.972, 1.725, 9.781], [8.0, 4.093, 11.784], [1.08, 5.893, 9.102], [8.765, 1.218, 11.733], [4.048, 5.534, 11.946], [1.193, 10.0, 9.406], [9.291, 4.927, 12.306], [4.566, 9.791, 5.339], [4.319, 6.324, 5.999], [2.056, 3.237, 10.801], [2.447, 5.848, 9.942], [6.943, 4.397, 23.213], [9.53, 2.644, 24.311], [4.28, 9.646, 24.304], [2.733, 4.282, 19.187], [9.532, 9.643, 24.309], [8.383, 0.897, 24.737], [5.534, 6.144, 22.728], [2.812, 6.146, 22.924], [1.696, 4.397, 23.215], [5.14, 6.13, 20.635], [6.457, 6.213, 19.175], [1.038, 6.59, 16.634], [9.529, 6.142, 24.311], [5.574, 4.399, 24.688], [9.093, 9.629, 19.155], [3.572, 6.125, 19.169], [0.324, 7.899, 24.677], [6.692, 7.938, 21.09], [1.381, 4.474, 17.411], [1.696, 7.897, 23.208], [1.446, 9.67, 19.069], [8.382, 4.397, 24.739], [4.145, 7.986, 20.753], [0.323, 4.392, 24.685], [9.628, 1.226, 20.438], [4.234, 0.769, 20.808], [2.67, 7.948, 19.308], [2.627, 0.827, 19.508], [6.793, 0.838, 21.053], [6.945, 7.892, 23.209], [6.713, 4.382, 21.022], [2.809, 2.649, 22.927], [1.494, 4.756, 20.751], [2.278, 2.916, 15.429], [8.977, 6.045, 19.463], [0.285, 2.639, 22.729], [5.288, 2.607, 20.602], [8.064, 6.142, 22.917], [6.635, 9.623, 19.056], [5.53, 2.655, 22.728], [6.946, 0.896, 23.209], [2.809, 9.647, 22.916], [0.088, 9.676, 20.593], [5.572, 0.898, 24.676], [7.83, 0.748, 19.304], [5.376, 9.598, 20.636], [8.383, 7.889, 24.737], [9.225, 1.889, 18.171], [8.059, 2.648, 22.923], [3.133, 7.9, 24.734], [1.582, 0.63, 21.129], [4.28, 2.648, 24.314], [7.399, 6.632, 15.203], [1.694, 0.896, 23.21], [3.709, 2.511, 19.177], [3.133, 0.895, 24.735], [5.362, 9.204, 16.589], [0.282, 9.648, 22.724], [5.574, 7.897, 24.68], [7.973, 7.879, 19.472], [7.652, 4.51, 19.173], [3.132, 4.4, 24.744], [4.281, 6.147, 24.313], [0.149, 6.258, 20.57], [5.532, 9.642, 22.721], [9.455, 7.965, 20.922], [2.284, 5.483, 15.465], [6.713, 2.58, 19.093], [0.289, 6.142, 22.73], [1.456, 7.881, 21.015], [0.323, 0.892, 24.683], [8.056, 9.644, 22.927], [4.03, 9.664, 18.78], [3.29, 0.213, 16.751], [0.037, 9.462, 14.905], [4.597, 9.953, 13.363], [0.678, 0.324, 15.156], [0.695, 8.361, 15.758], [10.073, 2.331, 19.383], [1.091, 2.329, 19.135], [2.689, 0.892, 14.822], [2.496, 4.158, 16.285], [3.364, 9.372, 14.048], [5.95, 9.298, 13.715], [9.53, 3.684, 19.846], [3.986, 9.414, 17.165], [9.691, 6.075, 16.172], [7.707, 4.998, 17.157], [8.183, 6.28, 16.475], [3.088, 8.148, 17.174], [8.029, 7.583, 17.338], [4.202, 4.323, 20.757], [9.018, 9.451, 15.107], [1.009, 6.842, 18.654], [7.033, 8.677, 15.353], [4.558, 0.955, 13.738], [3.738, 4.145, 17.148], [0.456, 9.098, 13.415]]}, "structure_after_r2SCAN": {"cell_angstrom": [10.5, 10.5, 30.0], "elements": "Si O Si O O Si Si O Si O O O O Si O Si O O O O Si O Si O O Si Si Si O O O O Si O O Si O O O Si O O O Si O Si O O O O O O O Si Si O O O O O O O Si Si Si O Si O O Si O O Hf Hf Hf Hf Hf O O O Hf Hf O Hf Hf O O O O O O Hf O O O O O O Hf Hf O Hf O O O O O O Hf O O O Hf O Hf O Hf Hf O O O O O Hf O Hf O O O O O Hf Hf O Hf Hf O O O O O O O O O O P P O O P O In P O O O P O O P O O O O O In O O O", "tags": "11110010100100000000010111100001010100101010001010110011000111111111001122212222211122112112121211111212111212122212112122121212122112212111212211111111111111111111111111", "positions_angstrom": [[6.985, 4.754, 9.076], [4.657, 3.089, 11.965], [1.262, 1.882, 11.034], [10.321, 1.917, 11.667], [0.617, 8.298, 5.747], [5.634, 7.336, 8.428], [5.264, 4.516, 11.488], [6.863, 6.361, 8.877], [10.169, 9.132, 11.993], [8.092, 10.269, 7.824], [0.619, 5.64, 5.883], [4.918, 7.949, 9.723], [3.835, 1.949, 5.257], [0.667, 4.243, 6.713], [4.625, 6.351, 7.602], [8.202, 0.136, 6.229], [4.425, 3.103, 7.498], [7.179, 9.641, 5.417], [0.771, 4.534, 8.311], [8.822, 2.155, 8.458], [4.677, 1.736, 8.337], [5.582, 4.383, 9.872], [8.435, 2.931, 7.091], [2.777, 9.507, 9.606], [6.667, 4.789, 12.246], [2.726, 6.263, 11.485], [3.507, 2.345, 11.175], [1.352, 7.004, 6.343], [7.817, 1.752, 6.106], [5.42, 7.312, 5.256], [9.778, 3.491, 6.391], [0.282, 9.337, 10.504], [3.579, 0.453, 5.9], [8.027, 2.551, 12.229], [2.006, 3.444, 6.28], [3.853, 8.795, 10.594], [9.753, 10.49, 5.749], [1.272, 7.04, 7.977], [2.992, 7.848, 11.562], [5.799, 8.831, 5.822], [4.76, 9.782, 11.523], [2.869, 7.014, 5.794], [2.532, 1.228, 11.967], [7.788, 0.97, 8.872], [6.238, 1.427, 8.661], [0.658, 9.84, 6.245], [8.121, 4.284, 10.139], [2.009, 0.063, 5.69], [10.387, 6.192, 10.132], [0.725, 9.852, 7.854], [8.099, 0.674, 10.395], [9.085, 10.288, 12.415], [3.978, 0.544, 7.478], [3.627, 3.347, 6.103], [10.294, 6.174, 11.758], [1.174, 1.106, 9.629], [5.976, 8.555, 7.415], [4.214, 4.76, 5.504], [7.401, 4.099, 7.614], [1.33, 6.008, 12.308], [9.609, 7.615, 12.139], [4.015, 1.742, 9.792], [8.078, 4.13, 11.77], [1.097, 5.896, 9.106], [8.839, 1.239, 11.713], [4.124, 5.573, 11.897], [1.255, 10.013, 9.368], [9.373, 4.951, 12.29], [4.566, 9.791, 5.339], [4.319, 6.324, 5.999], [2.136, 3.247, 10.832], [2.473, 5.853, 9.935], [7.914, 4.161, 22.558], [10.502, 2.407, 23.656], [5.251, 9.41, 23.649], [3.66, 4.057, 18.551], [10.504, 9.407, 23.654], [9.355, 0.661, 24.082], [6.505, 5.908, 22.073], [3.784, 5.91, 22.269], [2.668, 4.16, 22.56], [6.078, 5.901, 19.996], [7.355, 5.967, 18.508], [1.891, 6.57, 16.076], [10.501, 5.906, 23.656], [6.546, 4.163, 24.033], [10.007, 9.397, 18.527], [4.489, 5.911, 18.522], [1.295, 7.662, 24.022], [7.63, 7.698, 20.432], [2.195, 4.431, 16.829], [2.668, 7.661, 22.552], [2.352, 9.428, 18.468], [9.354, 4.16, 24.084], [5.084, 7.75, 20.164], [1.294, 4.156, 24.03], [10.575, 1.017, 19.734], [5.19, 0.541, 20.125], [3.576, 7.702, 18.763], [3.564, 0.607, 18.834], [7.762, 0.594, 20.382], [7.917, 7.655, 22.554], [7.659, 4.146, 20.351], [3.781, 2.412, 22.272], [2.412, 4.524, 20.086], [2.889, 2.902, 14.791], [9.869, 5.81, 18.838], [1.256, 2.402, 22.074], [6.239, 2.382, 19.946], [9.036, 5.906, 22.262], [7.537, 9.404, 18.377], [6.502, 2.418, 22.073], [7.918, 0.66, 22.554], [3.781, 9.411, 22.261], [1.009, 9.479, 19.957], [6.544, 0.662, 24.021], [8.747, 0.516, 18.602], [6.32, 9.368, 19.995], [9.355, 7.653, 24.082], [10.171, 1.606, 17.445], [9.03, 2.412, 22.268], [4.104, 7.664, 24.079], [2.528, 0.431, 20.465], [5.252, 2.412, 23.659], [8.242, 6.517, 14.564], [2.665, 0.66, 22.555], [4.654, 2.299, 18.528], [4.104, 0.659, 24.08], [6.051, 9.069, 15.959], [1.253, 9.411, 22.069], [6.545, 7.661, 24.025], [8.906, 7.656, 18.839], [8.566, 4.287, 18.478], [4.104, 4.164, 24.09], [5.253, 5.911, 23.658], [1.045, 6.021, 19.945], [6.504, 9.406, 22.066], [10.392, 7.739, 20.279], [3.106, 5.438, 14.875], [7.64, 2.356, 18.416], [1.26, 5.906, 22.075], [2.387, 7.634, 20.41], [1.295, 0.655, 24.028], [9.027, 9.408, 22.272], [4.904, 9.349, 18.185], [3.987, 0.078, 16.378], [0.58, 9.522, 14.69], [5.108, 9.848, 13.092], [1.248, 0.359, 14.959], [1.298, 8.38, 15.401], [11.003, 2.088, 18.645], [2.024, 2.1, 18.401], [3.23, 0.853, 14.495], [3.236, 4.095, 15.673], [3.937, 9.268, 13.88], [6.469, 9.145, 13.226], [10.458, 3.446, 19.078], [4.702, 9.227, 16.589], [10.567, 5.986, 15.503], [8.625, 4.807, 16.453], [9.057, 6.127, 15.819], [3.807, 7.961, 16.547], [8.851, 7.38, 16.724], [5.136, 4.096, 20.101], [9.574, 9.531, 14.973], [1.86, 6.68, 18.077], [7.716, 8.519, 14.804], [5.126, 0.842, 13.456], [4.511, 3.926, 16.469], [0.823, 9.261, 13.135]]}, "run_times": ["melt and quench of 2 cells with the learned potential PET-MAD, 64 runs (170 atoms): 2,141 to 4,055 s each on 4 vCPUs (AMD EPYC, Intel Xeon).", "r²SCAN relaxation, 128 runs (170 atoms): 120 to 1,456 s each on 16 vCPUs (AMD EPYC, Intel Xeon).", "HSE06 single point, 4 runs (170 atoms): 403 to 1,291 s each on 16 vCPUs (AMD EPYC, Intel Xeon)."]}